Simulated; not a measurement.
{"material": "amorphous TiZrO₄ on 4H-SiC", "family": "amorphous insulators on GaN and silicon carbide", "design": {"channel": "4H-SiC", "host": "Zr", "guest": "Ti", "share": 0.5, "nitrogen": 0}, "what": "one periodic stack of amorphous TiZrO₄ and 4H-SiC(0001), with two interfaces", "formula": "Ti16Zr16C120H24O76Si120", "method": "Quenched from the melt with the learned potential PET-MAD, and partly relaxed in r²SCAN with the channel's inner planes held. The barriers use this stack's line-up, HSE06 edges for the channel, and dielectric-dependent PBE0 edges for the vibrating glass. The channel is two mirrored halves, whose backs are capped with hydrogen and face each other across a gap.", "check_against_measurements": {"summary": "Barriers for holes were compared with 18 photoemission values from three groups, mostly of simple oxides on GaN. A change of insulator within one group's values was 0.63 eV off, against 1.03 eV for predicting no change, but among the metal oxides alone it was hardly better than predicting no change. Barriers for electrons failed the same check (1.6 eV off, no better than no change), and oxynitrides, the interface's own dipole and the other properties are unchecked.", "properties": {"barrier for holes": {"bar": "missed, with an error in a change of 0.63 eV, where 0.5 was allowed and predicting no change gives 1.03", "least_change_taken_as_resolved": "0.65 eV"}}, "failed": {"barrier for electrons": "an error in a change of 1.63 eV, against a bar of 0.50 and 1.60 for predicting no change"}}, "caveats": ["The hybrid's gaps of these glasses can miss those of real films by about 2 eV either way. Silica's is 9.9 eV against a measured 8.9 (Afanas'ev and Stesmans, 2000), and MgO's barriers on GaN are 2.3 eV for holes and 0.1 for electrons, against a measured 1.2 and 2.8 (Supardan and colleagues, 2019)."], "caution": "Some of these results are doubtful; see the notes after them.", "quench_ps": 13.8, "barriers_ev": {"electrons": -0.08, "holes": 1.979}, "r2scan_gap_at_one_k_point_ev": 1.924, "largest_force_left_ev_angstrom": 0.175, "structure_from_learned_potential": {"lattice_angstrom": [[9.228, 5.328, 0.0], [-9.228, 5.328, 0.0], [0.0, 0.0, 43.09]], "sites_fractional": [["Si", 0.9981, 0.4964, 0.6373], ["Si", 0.1635, 0.8338, 0.6361], ["Si", 0.9965, 0.9991, 0.6358], ["Si", 0.1705, 0.3387, 0.6357], ["Si", 0.3307, 0.6714, 0.6376], ["Si", 0.3336, 0.1715, 0.6367], ["Si", 0.4992, 0.5031, 0.6356], ["Si", 0.6672, 0.8362, 0.6364], ["Si", 0.4958, 0.9983, 0.6368], ["Si", 0.6663, 0.3324, 0.6361], ["Si", 0.8318, 0.6653, 0.6349], ["Si", 0.8364, 0.1653, 0.6347], ["C", 0.1635, 0.6665, 0.6222], ["C", 0.3313, 0.0016, 0.622], ["C", 0.1655, 0.168, 0.6224], ["C", 0.3336, 0.5056, 0.6215], ["C", 0.4989, 0.834, 0.6224], ["C", 0.5005, 0.3358, 0.6213], ["C", 0.6665, 0.6691, 0.6217], ["C", 0.8322, 0.9986, 0.6203], ["C", 0.6659, 0.1641, 0.6222], ["C", 0.8332, 0.4985, 0.6217], ["C", 0.9989, 0.8341, 0.6212], ["C", 0.0015, 0.3339, 0.6211], ["Si", 0.166, 0.6663, 0.578], ["Si", 0.333, 0.0004, 0.5779], ["Si", 0.1664, 0.1668, 0.578], ["Si", 0.3332, 0.5014, 0.5777], ["Si", 0.4997, 0.8334, 0.578], ["Si", 0.5001, 0.3337, 0.5777], ["Si", 0.6665, 0.6672, 0.5777], ["Si", 0.833, 0.9995, 0.5771], ["Si", 0.6662, 0.1658, 0.5779], ["Si", 0.8334, 0.4995, 0.5778], ["Si", 0.0001, 0.8336, 0.5775], ["Si", 0.0004, 0.3337, 0.5775], ["C", 0.1667, 0.5, 0.5631], ["C", 0.3333, 0.8333, 0.5631], ["C", 0.1667, 1.0, 0.5631], ["C", 0.3333, 0.3333, 0.5631], ["C", 0.5, 0.6667, 0.5631], ["C", 0.5, 0.1667, 0.5631], ["C", 0.6667, 0.5, 0.5631], ["C", 0.8333, 0.8333, 0.5631], ["C", 0.6667, 1.0, 0.5631], ["C", 0.8333, 0.3333, 0.5631], ["C", 0.0, 0.6667, 0.5631], ["C", 0.0, 0.1667, 0.5631], ["Si", 0.1667, 0.5, 0.5191], ["Si", 0.3333, 0.8333, 0.5191], ["Si", 0.1667, 1.0, 0.5191], ["Si", 0.3333, 0.3333, 0.5191], ["Si", 0.5, 0.6667, 0.5191], ["Si", 0.5, 0.1667, 0.5191], ["Si", 0.6667, 0.5, 0.5191], ["Si", 0.8333, 0.8333, 0.5191], ["Si", 0.6667, 1.0, 0.5191], ["Si", 0.8333, 0.3333, 0.5191], ["Si", 0.0, 0.6667, 0.5191], ["Si", 0.0, 0.1667, 0.5191], ["C", 0.1667, 0.6667, 0.5045], ["C", 0.3333, 0.0, 0.5045], ["C", 0.1667, 0.1667, 0.5045], ["C", 0.3333, 0.5, 0.5045], ["C", 0.5, 0.8333, 0.5045], ["C", 0.5, 0.3333, 0.5045], ["C", 0.6667, 0.6667, 0.5045], ["C", 0.8333, 0.0, 0.5045], ["C", 0.6667, 0.1667, 0.5045], ["C", 0.8333, 0.5, 0.5045], ["C", 0.0, 0.8333, 0.5045], ["C", 0.0, 0.3333, 0.5045], ["Si", 0.1667, 0.6667, 0.4607], ["Si", 0.3333, 0.0, 0.4607], ["Si", 0.1667, 0.1667, 0.4607], ["Si", 0.3333, 0.5, 0.4607], ["Si", 0.5, 0.8333, 0.4607], ["Si", 0.5, 0.3333, 0.4607], ["Si", 0.6667, 0.6667, 0.4607], ["Si", 0.8333, 0.0, 0.4607], ["Si", 0.6667, 0.1667, 0.4607], ["Si", 0.8333, 0.5, 0.4607], ["Si", 0.0, 0.8333, 0.4607], ["Si", 0.0, 0.3333, 0.4607], ["C", 1.0, 0.5, 0.4462], ["C", 0.1667, 0.8333, 0.4462], ["C", 0.0, 0.0, 0.4462], ["C", 0.1667, 0.3333, 0.4462], ["C", 0.3333, 0.6667, 0.4462], ["C", 0.3333, 0.1667, 0.4462], ["C", 0.5, 0.5, 0.4462], ["C", 0.6667, 0.8333, 0.4462], ["C", 0.5, 1.0, 0.4462], ["C", 0.6667, 0.3333, 0.4462], ["C", 0.8333, 0.6667, 0.4462], ["C", 0.8333, 0.1667, 0.4462], ["Si", 1.0, 0.5, 0.4022], ["Si", 0.1667, 0.8333, 0.4022], ["Si", 0.0, 0.0, 0.4022], ["Si", 0.1667, 0.3333, 0.4022], ["Si", 0.3333, 0.6667, 0.4022], ["Si", 0.3333, 0.1667, 0.4022], ["Si", 0.5, 0.5, 0.4022], ["Si", 0.6667, 0.8333, 0.4022], ["Si", 0.5, 1.0, 0.4022], ["Si", 0.6667, 0.3333, 0.4022], ["Si", 0.8333, 0.6667, 0.4022], ["Si", 0.8333, 0.1667, 0.4022], ["C", 0.1667, 0.6667, 0.3876], ["C", 0.3333, 0.0, 0.3876], ["C", 0.1667, 0.1667, 0.3876], ["C", 0.3333, 0.5, 0.3876], ["C", 0.5, 0.8333, 0.3876], ["C", 0.5, 0.3333, 0.3876], ["C", 0.6667, 0.6667, 0.3876], ["C", 0.8333, 0.0, 0.3876], ["C", 0.6667, 0.1667, 0.3876], ["C", 0.8333, 0.5, 0.3876], ["C", 0.0, 0.8333, 0.3876], ["C", 0.0, 0.3333, 0.3876], ["H", 0.1667, 0.6667, 0.3628], ["H", 0.3333, 0.0, 0.3628], ["H", 0.1667, 0.1667, 0.3628], ["H", 0.3333, 0.5, 0.3628], ["H", 0.5, 0.8333, 0.3628], ["H", 0.5, 0.3333, 0.3628], ["H", 0.6667, 0.6667, 0.3628], ["H", 0.8333, 0.0, 0.3628], ["H", 0.6667, 0.1667, 0.3628], ["H", 0.8333, 0.5, 0.3628], ["H", 0.0, 0.8333, 0.3628], ["H", 0.0, 0.3333, 0.3628], ["Si", 0.0012, 0.5017, 0.9997], ["Si", 0.1647, 0.8356, 0.0002], ["Si", 0.0018, 0.0012, 0.001], ["Si", 0.1694, 0.3335, 0.9992], ["Si", 0.3325, 0.6714, 0.9981], ["Si", 0.3335, 0.1691, 0.9989], ["Si", 0.5045, 0.5073, 0.999], ["Si", 0.6666, 0.8365, 0.0002], ["Si", 0.5019, 0.0039, 0.0004], ["Si", 0.6627, 0.331, 0.9987], ["Si", 0.8344, 0.6711, 0.9997], ["Si", 0.836, 0.1673, 0.0], ["C", 0.167, 0.6692, 0.0142], ["C", 0.3338, 0.0029, 0.014], ["C", 0.1683, 0.1677, 0.0146], ["C", 0.3347, 0.5043, 0.0129], ["C", 0.4994, 0.8351, 0.0141], ["C", 0.4992, 0.3363, 0.0137], ["C", 0.6686, 0.671, 0.0149], ["C", 0.8342, 0.0005, 0.015], ["C", 0.6691, 0.1691, 0.0145], ["C", 0.8316, 0.5003, 0.0128], ["C", 0.9999, 0.8347, 0.0155], ["C", 0.0026, 0.3352, 0.014], ["Si", 0.167, 0.6671, 0.0581], ["Si", 0.3333, 0.0007, 0.0581], ["Si", 0.1673, 0.1669, 0.0584], ["Si", 0.3336, 0.501, 0.0576], ["Si", 0.4996, 0.8333, 0.0582], ["Si", 0.4997, 0.3339, 0.0578], ["Si", 0.6671, 0.6675, 0.0584], ["Si", 0.8333, 0.9998, 0.0585], ["Si", 0.6672, 0.1673, 0.0582], ["Si", 0.8327, 0.4998, 0.0577], ["Si", 0.9998, 0.8334, 0.0587], ["Si", 0.0006, 0.3336, 0.058], ["C", 0.1667, 0.5, 0.0729], ["C", 0.3333, 0.8333, 0.0729], ["C", 0.1667, 1.0, 0.0729], ["C", 0.3333, 0.3333, 0.0729], ["C", 0.5, 0.6667, 0.0729], ["C", 0.5, 0.1667, 0.0729], ["C", 0.6667, 0.5, 0.0729], ["C", 0.8333, 0.8333, 0.0729], ["C", 0.6667, 1.0, 0.0729], ["C", 0.8333, 0.3333, 0.0729], ["C", 0.0, 0.6667, 0.0729], ["C", 0.0, 0.1667, 0.0729], ["Si", 0.1667, 0.5, 0.1169], ["Si", 0.3333, 0.8333, 0.1169], ["Si", 0.1667, 1.0, 0.1169], ["Si", 0.3333, 0.3333, 0.1169], ["Si", 0.5, 0.6667, 0.1169], ["Si", 0.5, 0.1667, 0.1169], ["Si", 0.6667, 0.5, 0.1169], ["Si", 0.8333, 0.8333, 0.1169], ["Si", 0.6667, 1.0, 0.1169], ["Si", 0.8333, 0.3333, 0.1169], ["Si", 0.0, 0.6667, 0.1169], ["Si", 0.0, 0.1667, 0.1169], ["C", 0.1667, 0.6667, 0.1315], ["C", 0.3333, 0.0, 0.1315], ["C", 0.1667, 0.1667, 0.1315], ["C", 0.3333, 0.5, 0.1315], ["C", 0.5, 0.8333, 0.1315], ["C", 0.5, 0.3333, 0.1315], ["C", 0.6667, 0.6667, 0.1315], ["C", 0.8333, 0.0, 0.1315], ["C", 0.6667, 0.1667, 0.1315], ["C", 0.8333, 0.5, 0.1315], ["C", 0.0, 0.8333, 0.1315], ["C", 0.0, 0.3333, 0.1315], ["Si", 0.1667, 0.6667, 0.1753], ["Si", 0.3333, 0.0, 0.1753], ["Si", 0.1667, 0.1667, 0.1753], ["Si", 0.3333, 0.5, 0.1753], ["Si", 0.5, 0.8333, 0.1753], ["Si", 0.5, 0.3333, 0.1753], ["Si", 0.6667, 0.6667, 0.1753], ["Si", 0.8333, 0.0, 0.1753], ["Si", 0.6667, 0.1667, 0.1753], ["Si", 0.8333, 0.5, 0.1753], ["Si", 0.0, 0.8333, 0.1753], ["Si", 0.0, 0.3333, 0.1753], ["C", 1.0, 0.5, 0.1898], ["C", 0.1667, 0.8333, 0.1898], ["C", 0.0, 0.0, 0.1898], ["C", 0.1667, 0.3333, 0.1898], ["C", 0.3333, 0.6667, 0.1898], ["C", 0.3333, 0.1667, 0.1898], ["C", 0.5, 0.5, 0.1898], ["C", 0.6667, 0.8333, 0.1898], ["C", 0.5, 1.0, 0.1898], ["C", 0.6667, 0.3333, 0.1898], ["C", 0.8333, 0.6667, 0.1898], ["C", 0.8333, 0.1667, 0.1898], ["Si", 1.0, 0.5, 0.2337], ["Si", 0.1667, 0.8333, 0.2337], ["Si", 0.0, 0.0, 0.2337], ["Si", 0.1667, 0.3333, 0.2337], ["Si", 0.3333, 0.6667, 0.2337], ["Si", 0.3333, 0.1667, 0.2337], ["Si", 0.5, 0.5, 0.2337], ["Si", 0.6667, 0.8333, 0.2337], ["Si", 0.5, 1.0, 0.2337], ["Si", 0.6667, 0.3333, 0.2337], ["Si", 0.8333, 0.6667, 0.2337], ["Si", 0.8333, 0.1667, 0.2337], ["C", 0.1667, 0.6667, 0.2484], ["C", 0.3333, 0.0, 0.2484], ["C", 0.1667, 0.1667, 0.2484], ["C", 0.3333, 0.5, 0.2484], ["C", 0.5, 0.8333, 0.2484], ["C", 0.5, 0.3333, 0.2484], ["C", 0.6667, 0.6667, 0.2484], ["C", 0.8333, 0.0, 0.2484], ["C", 0.6667, 0.1667, 0.2484], ["C", 0.8333, 0.5, 0.2484], ["C", 0.0, 0.8333, 0.2484], ["C", 0.0, 0.3333, 0.2484], ["H", 0.1667, 0.6667, 0.2732], ["H", 0.3333, 0.0, 0.2732], ["H", 0.1667, 0.1667, 0.2732], ["H", 0.3333, 0.5, 0.2732], ["H", 0.5, 0.8333, 0.2732], ["H", 0.5, 0.3333, 0.2732], ["H", 0.6667, 0.6667, 0.2732], ["H", 0.8333, 0.0, 0.2732], ["H", 0.6667, 0.1667, 0.2732], ["H", 0.8333, 0.5, 0.2732], ["H", 0.0, 0.8333, 0.2732], ["H", 0.0, 0.3333, 0.2732], ["Ti", 0.5059, 0.0729, 0.8307], ["O", 0.9783, 0.986, 0.674], ["O", 0.7426, 0.5563, 0.8476], ["O", 0.155, 0.8293, 0.6747], ["O", 0.8434, 0.5749, 0.7349], ["Ti", 0.3103, 0.8177, 0.7049], ["O", 0.6883, 0.5594, 0.9072], ["O", 0.1464, 0.8355, 0.9626], ["O", 0.3144, 0.0617, 0.8476], ["Zr", 0.0114, 0.3237, 0.7025], ["O", 0.6356, 0.3054, 0.9612], ["O", 0.2125, 0.2607, 0.8536], ["O", 0.3251, 0.995, 0.7251], ["O", 0.9939, 0.4146, 0.8967], ["Zr", 0.7537, 0.1229, 0.7664], ["O", 0.4229, 0.2879, 0.9068], ["O", 0.1628, 0.2933, 0.7312], ["O", 0.1111, 0.7769, 0.8376], ["O", 0.4352, 0.7196, 0.8035], ["O", 0.6992, 0.0169, 0.9123], ["O", 0.9242, 0.2055, 0.8593], ["O", 0.366, 0.4465, 0.7915], ["O", 0.6585, 0.3142, 0.6736], ["Zr", 0.9744, 0.7542, 0.7058], ["O", 0.8921, 0.4313, 0.8444], ["O", 0.8433, 0.1526, 0.9627], ["O", 0.236, 0.5731, 0.8503], ["O", 0.9958, 0.4743, 0.6751], ["Zr", 0.1895, 0.9694, 0.8078], ["Ti", 0.382, 0.5775, 0.8809], ["Zr", 0.0256, 0.1335, 0.8316], ["Zr", 0.2134, 0.2302, 0.9246], ["O", 0.5019, 0.0087, 0.9625], ["Ti", 0.649, 0.4854, 0.7487], ["O", 0.536, 0.706, 0.9074], ["Zr", 0.3744, 0.3106, 0.8226], ["O", 0.5307, 0.5343, 0.9614], ["O", 0.3437, 0.1869, 0.6746], ["Ti", 0.739, 0.4022, 0.8163], ["O", 0.5576, 0.2909, 0.8399], ["Ti", 0.8591, 0.0206, 0.9356], ["O", 0.4737, 0.9914, 0.6753], ["Ti", 0.4262, 0.0032, 0.7627], ["O", 0.0627, 0.7225, 0.9072], ["O", 0.3273, 0.5572, 0.7379], ["Ti", 0.011, 0.5754, 0.7604], ["O", 0.58, 0.5982, 0.7358], ["Ti", 0.4976, 0.1915, 0.9316], ["O", 0.9835, 0.4024, 0.7452], ["Ti", 0.2837, 0.7232, 0.8182], ["Zr", 0.789, 0.2128, 0.8912], ["O", 0.3933, 0.8803, 0.8461], ["O", 0.6547, 0.1194, 0.8542], ["O", 0.6945, 0.8985, 0.747], ["O", 0.6576, 0.2946, 0.9005], ["Ti", 0.5982, 0.4213, 0.8795], ["Zr", 0.369, 0.4236, 0.7103], ["O", 0.0111, 0.5055, 0.9619], ["Zr", 0.8869, 0.723, 0.8238], ["O", 0.0054, 0.8547, 0.7811], ["O", 0.1833, 0.1594, 0.7985], ["Ti", 0.0201, 0.8426, 0.9328], ["Zr", 0.4879, 0.8621, 0.9288], ["O", 0.3115, 0.7367, 0.9], ["O", 0.3303, 0.6873, 0.9596], ["O", 0.8587, 0.1592, 0.6726], ["O", 0.6115, 0.4309, 0.7879], ["O", 0.335, 0.1714, 0.9599], ["O", 0.6029, 0.1419, 0.7389], ["Zr", 0.4985, 0.1735, 0.7011], ["O", 0.4678, 0.4836, 0.8606], ["O", 0.4061, 0.1259, 0.7915], ["O", 0.5657, 0.0045, 0.7922], ["O", 0.1545, 0.5823, 0.7858], ["O", 0.8742, 0.1355, 0.7266], ["O", 0.9054, 0.8794, 0.7263], ["O", 0.9888, 0.9324, 0.8386], ["O", 0.7645, 0.2793, 0.7934], ["O", 0.2602, 0.4511, 0.9075], ["Zr", 0.1803, 0.4019, 0.7723], ["O", 0.1227, 0.7064, 0.7281], ["Ti", 0.6713, 0.6743, 0.9349], ["O", 0.325, 0.6943, 0.6757], ["O", 0.181, 0.3228, 0.9617], ["Zr", 0.5075, 0.7157, 0.7612], ["O", 0.4892, 0.3325, 0.7278], ["O", 0.4895, 0.5085, 0.673], ["O", 0.2726, 0.8545, 0.7866], ["O", 0.6635, 0.8412, 0.9613], ["Ti", 0.0393, 0.4081, 0.8504], ["Zr", 0.1294, 0.5737, 0.9244], ["O", 0.6798, 0.8566, 0.6748], ["O", 0.1842, 0.3541, 0.6742], ["O", 0.8375, 0.6901, 0.9617], ["Ti", 0.8293, 0.9754, 0.7003], ["O", 0.836, 0.6636, 0.6726], ["O", 0.8961, 0.5743, 0.7945], ["O", 0.0584, 0.332, 0.8113], ["O", 0.8854, 0.0574, 0.7901], ["O", 0.428, 0.0125, 0.9084], ["O", 0.8474, 0.8471, 0.9177], ["Ti", 0.8555, 0.8913, 0.7697], ["O", 0.4252, 0.8335, 0.738], ["Zr", 0.2417, 0.8896, 0.8805], ["O", 0.0006, 0.1526, 0.9123], ["O", 0.1551, 0.9993, 0.909], ["O", 0.0058, 0.0018, 0.9625], ["O", 0.7309, 0.7416, 0.7927]]}, "structure_after_r2scan": {"lattice_angstrom": [[9.228, 5.328, 0.0], [-9.228, 5.328, 0.0], [0.0, 0.0, 43.09]], "sites_fractional": [["Si", 0.9974, 0.4934, 0.6375], ["Si", 0.1619, 0.8303, 0.6369], ["Si", 0.9972, 0.9986, 0.6352], ["Si", 0.1668, 0.3346, 0.6343], ["Si", 0.3303, 0.6682, 0.6372], ["Si", 0.3335, 0.1693, 0.6371], ["Si", 0.4983, 0.501, 0.636], ["Si", 0.6673, 0.8338, 0.6363], ["Si", 0.4957, 0.9958, 0.6366], ["Si", 0.6654, 0.33, 0.6362], ["Si", 0.8314, 0.6631, 0.6355], ["Si", 0.8343, 0.1633, 0.6344], ["C", 0.1627, 0.6642, 0.6224], ["C", 0.3301, 0.9992, 0.6227], ["C", 0.1663, 0.1661, 0.6219], ["C", 0.3324, 0.5027, 0.6215], ["C", 0.499, 0.8319, 0.6224], ["C", 0.4998, 0.3338, 0.6217], ["C", 0.6659, 0.6665, 0.622], ["C", 0.8319, 0.9972, 0.6202], ["C", 0.6647, 0.1624, 0.622], ["C", 0.8325, 0.4966, 0.6221], ["C", 0.9983, 0.832, 0.6216], ["C", 0.9994, 0.3316, 0.6206], ["Si", 0.1656, 0.6658, 0.5782], ["Si", 0.3326, 0.9999, 0.5781], ["Si", 0.1667, 0.1663, 0.5777], ["Si", 0.3331, 0.501, 0.5776], ["Si", 0.4999, 0.833, 0.578], ["Si", 0.5, 0.3334, 0.5779], ["Si", 0.6665, 0.6667, 0.5778], ["Si", 0.8328, 0.9992, 0.5771], ["Si", 0.666, 0.1654, 0.5778], ["Si", 0.8333, 0.4992, 0.578], ["Si", 0.9999, 0.8331, 0.5777], ["Si", 1.0, 0.3334, 0.5772], ["C", 0.1667, 0.5, 0.5631], ["C", 0.3333, 0.8333, 0.5631], ["C", 0.1667, 1.0, 0.5631], ["C", 0.3333, 0.3333, 0.5631], ["C", 0.5, 0.6667, 0.5631], ["C", 0.5, 0.1667, 0.5631], ["C", 0.6667, 0.5, 0.5631], ["C", 0.8333, 0.8333, 0.5631], ["C", 0.6667, 1.0, 0.5631], ["C", 0.8333, 0.3333, 0.5631], ["C", 0.0, 0.6667, 0.5631], ["C", 0.0, 0.1667, 0.5631], ["Si", 0.1667, 0.5, 0.5191], ["Si", 0.3333, 0.8333, 0.5191], ["Si", 0.1667, 1.0, 0.5191], ["Si", 0.3333, 0.3333, 0.5191], ["Si", 0.5, 0.6667, 0.5191], ["Si", 0.5, 0.1667, 0.5191], ["Si", 0.6667, 0.5, 0.5191], ["Si", 0.8333, 0.8333, 0.5191], ["Si", 0.6667, 1.0, 0.5191], ["Si", 0.8333, 0.3333, 0.5191], ["Si", 0.0, 0.6667, 0.5191], ["Si", 0.0, 0.1667, 0.5191], ["C", 0.1667, 0.6667, 0.5045], ["C", 0.3333, 0.0, 0.5045], ["C", 0.1667, 0.1667, 0.5045], ["C", 0.3333, 0.5, 0.5045], ["C", 0.5, 0.8333, 0.5045], ["C", 0.5, 0.3333, 0.5045], ["C", 0.6667, 0.6667, 0.5045], ["C", 0.8333, 0.0, 0.5045], ["C", 0.6667, 0.1667, 0.5045], ["C", 0.8333, 0.5, 0.5045], ["C", 0.0, 0.8333, 0.5045], ["C", 0.0, 0.3333, 0.5045], ["Si", 0.1667, 0.6667, 0.4607], ["Si", 0.3333, 0.0, 0.4607], ["Si", 0.1667, 0.1667, 0.4607], ["Si", 0.3333, 0.5, 0.4607], ["Si", 0.5, 0.8333, 0.4607], ["Si", 0.5, 0.3333, 0.4607], ["Si", 0.6667, 0.6667, 0.4607], ["Si", 0.8333, 0.0, 0.4607], ["Si", 0.6667, 0.1667, 0.4607], ["Si", 0.8333, 0.5, 0.4607], ["Si", 0.0, 0.8333, 0.4607], ["Si", 0.0, 0.3333, 0.4607], ["C", 1.0, 0.5, 0.4462], ["C", 0.1667, 0.8333, 0.4462], ["C", 0.0, 0.0, 0.4462], ["C", 0.1667, 0.3333, 0.4462], ["C", 0.3333, 0.6667, 0.4462], ["C", 0.3333, 0.1667, 0.4462], ["C", 0.5, 0.5, 0.4462], ["C", 0.6667, 0.8333, 0.4462], ["C", 0.5, 1.0, 0.4462], ["C", 0.6667, 0.3333, 0.4462], ["C", 0.8333, 0.6667, 0.4462], ["C", 0.8333, 0.1667, 0.4462], ["Si", 1.0, 0.5, 0.4022], ["Si", 0.1667, 0.8333, 0.4022], ["Si", 0.0, 0.0, 0.4022], ["Si", 0.1667, 0.3333, 0.4022], ["Si", 0.3333, 0.6667, 0.4022], ["Si", 0.3333, 0.1667, 0.4022], ["Si", 0.5, 0.5, 0.4022], ["Si", 0.6667, 0.8333, 0.4022], ["Si", 0.5, 1.0, 0.4022], ["Si", 0.6667, 0.3333, 0.4022], ["Si", 0.8333, 0.6667, 0.4022], ["Si", 0.8333, 0.1667, 0.4022], ["C", 0.1667, 0.6667, 0.3876], ["C", 0.3333, 0.0, 0.3876], ["C", 0.1667, 0.1667, 0.3876], ["C", 0.3333, 0.5, 0.3876], ["C", 0.5, 0.8333, 0.3876], ["C", 0.5, 0.3333, 0.3876], ["C", 0.6667, 0.6667, 0.3876], ["C", 0.8333, 0.0, 0.3876], ["C", 0.6667, 0.1667, 0.3876], ["C", 0.8333, 0.5, 0.3876], ["C", 0.0, 0.8333, 0.3876], ["C", 0.0, 0.3333, 0.3876], ["H", 0.1667, 0.6667, 0.3628], ["H", 0.3333, 0.0, 0.3628], ["H", 0.1667, 0.1667, 0.3628], ["H", 0.3333, 0.5, 0.3628], ["H", 0.5, 0.8333, 0.3628], ["H", 0.5, 0.3333, 0.3628], ["H", 0.6667, 0.6667, 0.3628], ["H", 0.8333, 0.0, 0.3628], ["H", 0.6667, 0.1667, 0.3628], ["H", 0.8333, 0.5, 0.3628], ["H", 0.0, 0.8333, 0.3628], ["H", 0.0, 0.3333, 0.3628], ["Si", 0.0012, 0.5002, 0.9999], ["Si", 0.1643, 0.8335, 0.0005], ["Si", 0.0024, 0.9998, 0.0014], ["Si", 0.17, 0.3325, 0.9992], ["Si", 0.3325, 0.6698, 0.9983], ["Si", 0.3341, 0.1676, 0.9993], ["Si", 0.5047, 0.5056, 0.9994], ["Si", 0.6667, 0.835, 0.0005], ["Si", 0.5019, 0.0026, 0.0003], ["Si", 0.6633, 0.3298, 0.9991], ["Si", 0.8347, 0.6697, 0.0002], ["Si", 0.8364, 0.166, 0.0001], ["C", 0.1671, 0.6677, 0.0143], ["C", 0.3339, 0.0012, 0.014], ["C", 0.1687, 0.1668, 0.0147], ["C", 0.335, 0.5031, 0.0129], ["C", 0.4996, 0.8341, 0.014], ["C", 0.4997, 0.3352, 0.0138], ["C", 0.6687, 0.6698, 0.015], ["C", 0.8345, 0.9993, 0.015], ["C", 0.6693, 0.1676, 0.0145], ["C", 0.832, 0.4992, 0.013], ["C", 0.0001, 0.8335, 0.0156], ["C", 0.0029, 0.334, 0.0139], ["Si", 0.167, 0.6668, 0.0581], ["Si", 0.3332, 0.0002, 0.0581], ["Si", 0.1673, 0.1667, 0.0584], ["Si", 0.3335, 0.5008, 0.0576], ["Si", 0.4996, 0.8331, 0.0581], ["Si", 0.4997, 0.3336, 0.058], ["Si", 0.6671, 0.6673, 0.0585], ["Si", 0.8333, 0.9995, 0.0586], ["Si", 0.6673, 0.1669, 0.0582], ["Si", 0.8327, 0.4995, 0.0578], ["Si", 0.9997, 0.8332, 0.0588], ["Si", 0.0006, 0.3334, 0.058], ["C", 0.1667, 0.5, 0.0729], ["C", 0.3333, 0.8333, 0.0729], ["C", 0.1667, 1.0, 0.0729], ["C", 0.3333, 0.3333, 0.0729], ["C", 0.5, 0.6667, 0.0729], ["C", 0.5, 0.1667, 0.0729], ["C", 0.6667, 0.5, 0.0729], ["C", 0.8333, 0.8333, 0.0729], ["C", 0.6667, 1.0, 0.0729], ["C", 0.8333, 0.3333, 0.0729], ["C", 0.0, 0.6667, 0.0729], ["C", 0.0, 0.1667, 0.0729], ["Si", 0.1667, 0.5, 0.1169], ["Si", 0.3333, 0.8333, 0.1169], ["Si", 0.1667, 1.0, 0.1169], ["Si", 0.3333, 0.3333, 0.1169], ["Si", 0.5, 0.6667, 0.1169], ["Si", 0.5, 0.1667, 0.1169], ["Si", 0.6667, 0.5, 0.1169], ["Si", 0.8333, 0.8333, 0.1169], ["Si", 0.6667, 1.0, 0.1169], ["Si", 0.8333, 0.3333, 0.1169], ["Si", 0.0, 0.6667, 0.1169], ["Si", 0.0, 0.1667, 0.1169], ["C", 0.1667, 0.6667, 0.1315], ["C", 0.3333, 0.0, 0.1315], ["C", 0.1667, 0.1667, 0.1315], ["C", 0.3333, 0.5, 0.1315], ["C", 0.5, 0.8333, 0.1315], ["C", 0.5, 0.3333, 0.1315], ["C", 0.6667, 0.6667, 0.1315], ["C", 0.8333, 0.0, 0.1315], ["C", 0.6667, 0.1667, 0.1315], ["C", 0.8333, 0.5, 0.1315], ["C", 0.0, 0.8333, 0.1315], ["C", 0.0, 0.3333, 0.1315], ["Si", 0.1667, 0.6667, 0.1753], ["Si", 0.3333, 0.0, 0.1753], ["Si", 0.1667, 0.1667, 0.1753], ["Si", 0.3333, 0.5, 0.1753], ["Si", 0.5, 0.8333, 0.1753], ["Si", 0.5, 0.3333, 0.1753], ["Si", 0.6667, 0.6667, 0.1753], ["Si", 0.8333, 0.0, 0.1753], ["Si", 0.6667, 0.1667, 0.1753], ["Si", 0.8333, 0.5, 0.1753], ["Si", 0.0, 0.8333, 0.1753], ["Si", 0.0, 0.3333, 0.1753], ["C", 1.0, 0.5, 0.1898], ["C", 0.1667, 0.8333, 0.1898], ["C", 0.0, 0.0, 0.1898], ["C", 0.1667, 0.3333, 0.1898], ["C", 0.3333, 0.6667, 0.1898], ["C", 0.3333, 0.1667, 0.1898], ["C", 0.5, 0.5, 0.1898], ["C", 0.6667, 0.8333, 0.1898], ["C", 0.5, 1.0, 0.1898], ["C", 0.6667, 0.3333, 0.1898], ["C", 0.8333, 0.6667, 0.1898], ["C", 0.8333, 0.1667, 0.1898], ["Si", 1.0, 0.5, 0.2337], ["Si", 0.1667, 0.8333, 0.2337], ["Si", 0.0, 0.0, 0.2337], ["Si", 0.1667, 0.3333, 0.2337], ["Si", 0.3333, 0.6667, 0.2337], ["Si", 0.3333, 0.1667, 0.2337], ["Si", 0.5, 0.5, 0.2337], ["Si", 0.6667, 0.8333, 0.2337], ["Si", 0.5, 1.0, 0.2337], ["Si", 0.6667, 0.3333, 0.2337], ["Si", 0.8333, 0.6667, 0.2337], ["Si", 0.8333, 0.1667, 0.2337], ["C", 0.1667, 0.6667, 0.2484], ["C", 0.3333, 0.0, 0.2484], ["C", 0.1667, 0.1667, 0.2484], ["C", 0.3333, 0.5, 0.2484], ["C", 0.5, 0.8333, 0.2484], ["C", 0.5, 0.3333, 0.2484], ["C", 0.6667, 0.6667, 0.2484], ["C", 0.8333, 0.0, 0.2484], ["C", 0.6667, 0.1667, 0.2484], ["C", 0.8333, 0.5, 0.2484], ["C", 0.0, 0.8333, 0.2484], ["C", 0.0, 0.3333, 0.2484], ["H", 0.1667, 0.6667, 0.2732], ["H", 0.3333, 0.0, 0.2732], ["H", 0.1667, 0.1667, 0.2732], ["H", 0.3333, 0.5, 0.2732], ["H", 0.5, 0.8333, 0.2732], ["H", 0.5, 0.3333, 0.2732], ["H", 0.6667, 0.6667, 0.2732], ["H", 0.8333, 0.0, 0.2732], ["H", 0.6667, 0.1667, 0.2732], ["H", 0.8333, 0.5, 0.2732], ["H", 0.0, 0.8333, 0.2732], ["H", 0.0, 0.3333, 0.2732], ["Ti", 0.5147, 0.0671, 0.8314], ["O", 0.9864, 0.9951, 0.6736], ["O", 0.7598, 0.5389, 0.8503], ["O", 0.1523, 0.8217, 0.6757], ["O", 0.8536, 0.5554, 0.7358], ["Ti", 0.3123, 0.8093, 0.7043], ["O", 0.6875, 0.5517, 0.9083], ["O", 0.146, 0.8306, 0.9628], ["O", 0.3209, 0.0567, 0.8463], ["Zr", 0.0011, 0.3103, 0.7023], ["O", 0.6368, 0.3047, 0.9615], ["O", 0.2144, 0.2535, 0.8527], ["O", 0.3321, 0.9882, 0.7253], ["O", 0.0083, 0.409, 0.8975], ["Zr", 0.7552, 0.1, 0.7677], ["O", 0.4283, 0.2786, 0.9072], ["O", 0.146, 0.2605, 0.7293], ["O", 0.1269, 0.7671, 0.8383], ["O", 0.4542, 0.7219, 0.8058], ["O", 0.7026, 0.0137, 0.9124], ["O", 0.934, 0.1913, 0.8599], ["O", 0.3777, 0.4438, 0.7924], ["O", 0.6567, 0.3096, 0.6738], ["Zr", 0.972, 0.7352, 0.7076], ["O", 0.9002, 0.4086, 0.8462], ["O", 0.844, 0.15, 0.9627], ["O", 0.2467, 0.5643, 0.85], ["O", 0.9948, 0.4688, 0.6754], ["Zr", 0.1926, 0.961, 0.8067], ["Ti", 0.3931, 0.5694, 0.8806], ["Zr", 0.0263, 0.1177, 0.8306], ["Zr", 0.2179, 0.2265, 0.9255], ["O", 0.5023, 0.0071, 0.9622], ["Ti", 0.661, 0.4769, 0.7494], ["O", 0.5392, 0.7023, 0.9076], ["Zr", 0.3814, 0.3036, 0.824], ["O", 0.5309, 0.5311, 0.9617], ["O", 0.3433, 0.1862, 0.6757], ["Ti", 0.753, 0.3888, 0.8171], ["O", 0.5643, 0.2811, 0.8395], ["Ti", 0.8607, 0.0168, 0.9362], ["O", 0.4755, 0.9875, 0.6752], ["Ti", 0.4279, 0.9916, 0.7633], ["O", 0.0623, 0.719, 0.9071], ["O", 0.3487, 0.5147, 0.7355], ["Ti", 0.0336, 0.5656, 0.7622], ["O", 0.6486, 0.6358, 0.7501], ["Ti", 0.5004, 0.1849, 0.9327], ["O", 0.9953, 0.39, 0.7462], ["Ti", 0.2972, 0.7175, 0.8193], ["Zr", 0.8011, 0.2102, 0.8913], ["O", 0.4015, 0.8747, 0.8468], ["O", 0.6635, 0.1134, 0.8548], ["O", 0.6793, 0.8805, 0.7546], ["O", 0.667, 0.2887, 0.9012], ["Ti", 0.6104, 0.4134, 0.8803], ["Zr", 0.3424, 0.3668, 0.7043], ["O", 0.0103, 0.5033, 0.9621], ["Zr", 0.9045, 0.7112, 0.8269], ["O", 0.0042, 0.8391, 0.7815], ["O", 0.19, 0.1598, 0.7969], ["Ti", 0.0215, 0.84, 0.9331], ["Zr", 0.49, 0.859, 0.9287], ["O", 0.3116, 0.7323, 0.9002], ["O", 0.331, 0.6852, 0.9596], ["O", 0.8519, 0.1566, 0.6722], ["O", 0.6333, 0.4209, 0.7883], ["O", 0.3368, 0.1679, 0.9602], ["O", 0.6072, 0.1312, 0.7394], ["Zr", 0.5084, 0.1662, 0.7025], ["O", 0.4774, 0.4738, 0.8603], ["O", 0.4035, 0.1151, 0.7893], ["O", 0.5647, 0.9981, 0.7935], ["O", 0.1896, 0.572, 0.7826], ["O", 0.8613, 0.1149, 0.726], ["O", 0.8975, 0.8616, 0.7262], ["O", 0.0157, 0.9283, 0.8397], ["O", 0.7732, 0.2613, 0.795], ["O", 0.2738, 0.4396, 0.9063], ["Zr", 0.1855, 0.3674, 0.7716], ["O", 0.1298, 0.696, 0.7287], ["Ti", 0.6722, 0.6694, 0.9357], ["O", 0.3252, 0.6873, 0.6754], ["O", 0.1828, 0.3221, 0.9617], ["Zr", 0.4895, 0.6844, 0.7624], ["O", 0.4981, 0.334, 0.727], ["O", 0.4843, 0.5004, 0.6735], ["O", 0.2735, 0.8408, 0.7867], ["O", 0.6641, 0.8382, 0.9614], ["Ti", 0.0538, 0.3938, 0.8511], ["Zr", 0.1305, 0.5748, 0.9251], ["O", 0.6826, 0.8497, 0.6748], ["O", 0.1716, 0.3397, 0.6729], ["O", 0.8375, 0.6879, 0.9621], ["Ti", 0.8365, 0.9638, 0.6995], ["O", 0.8373, 0.662, 0.6734], ["O", 0.9203, 0.5631, 0.7967], ["O", 0.0644, 0.3224, 0.8109], ["O", 0.8924, 0.0378, 0.7895], ["O", 0.4309, 0.0075, 0.908], ["O", 0.849, 0.843, 0.9181], ["Ti", 0.8329, 0.8505, 0.7724], ["O", 0.4178, 0.8088, 0.7375], ["Zr", 0.2456, 0.8865, 0.8806], ["O", 0.0041, 0.1485, 0.9133], ["O", 0.1587, 0.9955, 0.9094], ["O", 0.0068, 0.9981, 0.9628], ["O", 0.7517, 0.7433, 0.8058]]}, "definitions": "The barrier for holes is the channel's valence edge less the insulator's, and that for electrons is the insulator's conduction edge less the channel's. By our own rule, the glass's valence edge passes over one filled level for every 20 anions, which in oxides usually puts it 0.2 to 0.7 eV under the highest, and with nitrogen can put it further. Its conduction edge passes over up to as many empty levels that are spread over fewer than ten atoms.", "notes_on_the_results": {"known_limit": "Against 12 measured cases on GaN and SiC, ten of this method's conduction edges were within about 0.8 eV, as often high as low. MgO's was about 3 eV too low, and that of an oxide of Al and Ti 1.5 eV too high. So a change in the barrier for electrons between insulators was no better than predicting none. "}, "run_times": ["r²SCAN and HSE06 on the channel's crystal (8 atoms): 8 s on 16 vCPUs (Intel Xeon).", "melt, quench and vibrations of the glass with PET-MAD, 6 runs (102 atoms): 2,194 to 2,391 s each on 4 vCPUs (AMD EPYC).", "r²SCAN relaxation of the glass in the DFT code, 6 runs (102 atoms): 197 to 499 s each on 16 vCPUs (AMD EPYC, Intel Xeon).", "levels of the glass in the DFT code, once with HSE06 and twice with dielectric-dependent PBE0, 6 runs (102 atoms): 235 to 351 s each on 16 vCPUs (AMD EPYC, Intel Xeon).", "melt and quench of the insulator on the channel with PET-MAD, 10 runs (276 atoms): 618 to 2,165 s each on 16 vCPUs (AMD EPYC, Intel Xeon).", "r²SCAN relaxation of the stack in the DFT code, 10 runs (372 atoms): 172 to 647 s each on 16 vCPUs (AMD EPYC, Intel Xeon)."]}